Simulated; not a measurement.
{"formula": "CdO", "space_group": "P3m1", "property": "electric field gradients and quadrupole couplings", "method": {"name": "r²SCAN", "program": "dft", "known_error": "In our tests on 74 crystals, 83 quadrupole couplings of various elements lay typically 10% from the measured ones, and within 25% four times in five, though small ones can be far off."}, "notes": ["The gradients are for atoms at rest. Vzz is the tensor's principal value of largest size. A coupling is the size of eQVzz/h, for the isotope's tabulated quadrupole moment Q (Stone, IAEA, INDC(NDS)-0833, 2021). A site's number counts its element's sites in the structure's order.", "The remaining notes are on the crystal's structure and ground state.", "The gap of an oxide of Zn, Cd, In or tetravalent Sn in r²SCAN is often half the real one."], "values": {"sites": {"Cd1": {"Vzz_1e21_V_per_m2": 1.74, "asymmetry": 0.0}, "Cd2": {"Vzz_1e21_V_per_m2": 1.44, "asymmetry": 0.0}, "Cd3": {"Vzz_1e21_V_per_m2": 1.74, "asymmetry": 0.0}, "Cd4": {"Vzz_1e21_V_per_m2": 1.39, "asymmetry": 0.0}, "Cd5": {"Vzz_1e21_V_per_m2": 1.44, "asymmetry": 0.0}, "Cd6": {"Vzz_1e21_V_per_m2": 1.36, "asymmetry": 0.0}, "O1": {"Vzz_1e21_V_per_m2": -0.42, "asymmetry": 0.0, "Vzz_axis": "along c (towards a neighbouring Cd)", "isotope": "17O", "quadrupole_coupling_size_MHz": 0.26, "highest_NQR_line_MHz": 0.078}, "O2": {"Vzz_1e21_V_per_m2": -0.54, "asymmetry": 0.0, "Vzz_axis": "along c (towards a neighbouring Cd)", "isotope": "17O", "quadrupole_coupling_size_MHz": 0.332, "highest_NQR_line_MHz": 0.1}, "O3": {"Vzz_1e21_V_per_m2": -0.53, "asymmetry": 0.0, "Vzz_axis": "along c (towards a neighbouring Cd)", "isotope": "17O", "quadrupole_coupling_size_MHz": 0.328, "highest_NQR_line_MHz": 0.098}, "O4": {"Vzz_1e21_V_per_m2": -0.58, "asymmetry": 0.0, "Vzz_axis": "along c (towards a neighbouring Cd)", "isotope": "17O", "quadrupole_coupling_size_MHz": 0.36, "highest_NQR_line_MHz": 0.108}, "O5": {"Vzz_1e21_V_per_m2": -0.42, "asymmetry": 0.0, "Vzz_axis": "along c (towards a neighbouring Cd)", "isotope": "17O", "quadrupole_coupling_size_MHz": 0.26, "highest_NQR_line_MHz": 0.078}, "O6": {"Vzz_1e21_V_per_m2": -0.57, "asymmetry": 0.0, "Vzz_axis": "along c (towards a neighbouring Cd)", "isotope": "17O", "quadrupole_coupling_size_MHz": 0.355, "highest_NQR_line_MHz": 0.106}}}, "structure": {"cell": {"a": 3.618, "c": 17.248}, "sites": [["Cd", "1a", 0, 0, 0], ["Cd", "1a", 0, 0, 0.3329], ["Cd", "1a", 0, 0, 0.6662], ["Cd", "1b", "1/3", "2/3", 0.1667], ["Cd", "1b", "1/3", "2/3", 0.4991], ["Cd", "1c", "2/3", "1/3", 0.8329], ["O", "1a", 0, 0, 0.2051], ["O", "1a", 0, 0, 0.5379], ["O", "1a", 0, 0, 0.8716], ["O", "1b", "1/3", "2/3", 0.0389], ["O", "1b", "1/3", "2/3", 0.3713], ["O", "1c", "2/3", "1/3", 0.7051]], "relaxed_in": "r²SCAN", "starting_structure": "a calculated one from the Alexandria database"}, "ground_state": {"method": "r²SCAN", "program": "dft", "energy_above_hull_meV_per_atom": 84, "magnetic_order": "none"}, "notes_on_the_results": {"notes": ["By Löwdin's projections, O2's p orbital along the axis of Vzz holds 1.78 electrons, and the two across it 1.77 each on average; O4's p orbital along the axis of Vzz holds 1.79 electrons, and the two across it 1.77 each on average; O6's p orbital along the axis of Vzz holds 1.79 electrons, and the two across it 1.77 each on average. These counts move charge from anions to cations, so they compare only between sites with like neighbours, and to about 0.03 electron. In our tests an imbalance of under 0.2 electron followed the gradient poorly.", "The remaining notes are on the crystal's structure and ground state.", "The crystal lies 84 meV per atom above another structure of this formula, a measured one (COD 9006671) in space group Fm-3m."]}, "run_times": {"this_property": ["r²SCAN single point with electric field gradients (12 atoms, 300 k-points): 21 s on 4 vCPUs (AMD EPYC).", "r²SCAN single point (12 atoms, 300 k-points): 28 s on 4 vCPUs (AMD EPYC).", "Together these used 3.3 vCPU-minutes."]}}